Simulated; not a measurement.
{"formula": "Nd2CuO4", "space_group": "I4/mmm", "property": "surface energy and band edges", "of": {"face": "(1 0 1)", "terminations": ["CuO, with O at 0.94 Å beneath it as cut", "O, with Nd at 0.38 Å beneath it as cut"]}, "method": {"name": "r²SCAN on a slab", "program": "our DFT code", "known_error": "Magnets with a gap are untested, and on ten faces of other crystals ionisation energies were on average 0.8 eV too low in r²SCAN and 0.4 eV off in HSE06, and up to 1.7 and 1.1 too low."}, "notes": ["The slab was started in the crystal's magnetic order, and no other was tried at the face.", "The band edges given are the crystal's own.", "The surface stress is rough: in our test on one face of a metal, it went from 0.8 to 1.9 N/m with the mesh and the thickness.", "The moments are sizes, for each element's outermost atoms, however deep those lie. Each is within a sphere whose radius is about 0.4 of its atom's shortest bond, so a change in that bond at the face changes the value by that alone.", "The cut breaks 15.7 Nd–O (2.33 to 2.69 Å) and 3.9 Cu–O (1.97 Å) bonds per nm², for the two new faces together.", "The slab's two sides differ, so its energy and stress are their means, and any pair of numbers is in the order of the terminations.", "The slab's atoms weren't shaken in DFT, so any distortion that orders the orbitals at the face may have been missed. In our tests with a U on six faces whose ions have a choice of orbitals, shaking lowered two surface energies, by 12 and 23%.", "The band edges leave out the 4f levels of Nd, which may really lie in the gap and set the ionisation energy or the affinity.", "The slab is bare and stoichiometric. A learned potential (PET-OMat) chose its cut and starting positions, from which r²SCAN relaxed it, with its middle held. A reconstruction may have been missed.", "The remaining notes are on the crystal's structure and ground state.", "Nd is calculated as trivalent, with its 4f electrons held in the core, so their moment and levels are left out. Its PAW file is pslibrary's, regenerated with an added f projector that was set by agreement with VASP.", "r²SCAN can choose the wrong magnetic order, or give one to a crystal that really has none."], "caution": "Some of these results are doubtful; see the notes after them.", "values": {"mean_surface_energy_J_per_m2": 1.13, "ionisation_energy_eV": [5.78, 4.85], "electron_affinity_eV": [5.52, 4.59], "work_function_eV": [5.54, 4.61], "mean_tensile_surface_stress_averaged_over_directions_N_per_m": 1.7, "outer_atoms_move_out_from_slab_middle_A": [{"O": -0.14, "Cu": -0.17}, {"O": 0.02}], "moment_within_spheres_of_topmost_atoms_μB": [{"Cu": 0.46}, {"Cu": 0.45}], "their_moment_within_spheres_in_the_crystal_μB": [{"Cu": 0.48}, {"Cu": 0.48}]}, "structure": {"cell": {"a": 3.949, "c": 12.267}, "sites": [["Nd", "4e", 0, 0, 0.351], ["Cu", "2a", 0, 0, 0], ["O", "4c", 0, 0.5, 0], ["O", "4d", 0, 0.5, 0.25]], "relaxed_in": "r²SCAN", "starting_structure": "a measured one from the Crystallography Open Database", "slab": {"atoms": 70, "thickness_A": 18.8, "surface_cell": {"a": 6.74, "b": 7.9, "gamma": 73.0}}}, "ground_state": {"method": "r²SCAN", "program": "our DFT code", "energy_above_hull_meV_per_atom": 0, "magnetic_order_without_4f_moments": "antiferromagnetic"}, "notes_on_the_results": {"notes": ["The slab has next to no gap. That may be because its faces have states of their own or charge passes between them, but also because its d or f electrons have filled other orbitals than in the crystal, so all its values are doubtful.", "A calculation of the band edges in HSE06 failed, since the slab's spins changed in one of its runs.", "The remaining notes are on the crystal's structure and ground state.", "Learned potentials relaxed some other structures of this formula and put them higher, and DFT didn't calculate them, so one may still be lower.", "Without a U, the gap in r²SCAN of a compound with moments on an open d shell can be several times too narrow."]}, "run_times": {"this_property": ["The learned potential PET-OMat, first guess at the structure, which DFT may not use (14 atoms): 9 s on 4 vCPUs (AMD EPYC).", "The learned potential PET-OMat, screening and relaxations of candidate slabs, 4 runs: from 44 s (at most 96 atoms, 1 face) to 9.7 min (at most 200 atoms, 2 faces) on 16 vCPUs (AMD EPYC), summing to 21 min.", "Our DFT code, r²SCAN single point, 13 runs (spin-polarised): from 12 s (14 atoms, 192 k-points) to 8.8 min (70 atoms, 63 k-points, cell with vacuum) on 16 vCPUs (AMD EPYC), summing to 26 min.", "Our DFT code, r²SCAN single point, 2 runs (spin-polarised): 36 s (28 atoms, 9 k-points, cell with vacuum) and 50 s (14 atoms, 180 k-points) on 4 vCPUs (AMD EPYC).", "Our DFT code, r²SCAN relaxation in a fixed cell, 6 runs (spin-polarised, cell with vacuum): from 47 s (28 atoms, 16 k-points, 5 steps) to 2.7 min (70 atoms, 12 k-points, 6 steps) on 16 vCPUs (AMD EPYC), summing to 11 min.", "Our DFT code, r²SCAN single point with band energies, 3 runs (spin-polarised, cell with vacuum): from 2.4 min (42 atoms, 36 k-points, bands at 38 k-points) to 4.5 min (70 atoms, 20 k-points, bands at 20 k-points) on 16 vCPUs (AMD EPYC), summing to 11 min.", "Our DFT code, r²SCAN single point with band energies, 2 runs (14 atoms, bands at 1 k-point, spin-polarised): 14 s (36 k-points) and 28 s (162 k-points) on 4 vCPUs (AMD EPYC).", "Our DFT code, HSE06 single point with band energies (14 atoms, 36 k-points, bands at 7 k-points, spin-polarised): 3.3 min on 16 vCPUs (AMD EPYC).", "Our DFT code, HSE06 single point, with its SCF unconverged (42 atoms, 9 k-points, spin-polarised, cell with vacuum): 6.7 min on 16 vCPUs (AMD EPYC).", "Our DFT code, HSE06 single point, 2 runs (9 k-points, spin-polarised, cell with vacuum): 35 min (28 atoms) and 3.8 h (42 atoms) on 16 vCPUs (AMD EPYC).", "Our DFT code, HSE06 single point, unfinished (56 atoms, 6 k-points, spin-polarised, cell with vacuum): 5.0 h on 16 vCPUs (AMD EPYC).", "Together these used 171 vCPU-hours.", "These runs were for 3 cuts of its faces together."]}}